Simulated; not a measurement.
{"formula": "Sr4BiNTe", "space_group": "I4mm", "property": "Seebeck coefficient against doping and temperature", "of": {"carriers": "electrons"}, "method": {"name": "Boltzmann equation at a constant relaxation time, on r²SCAN's bands with spin–orbit coupling and without rVV10", "program": "The DFT code and BoltzTraP2 26.3.1", "known_error": "In our tests on 18 doped crystals with gaps under 1 eV in r²SCAN, it missed 76 measured coefficients by 24 μV/K in the median, and nine in ten by under 100. Our checks add no k-points between the lines that a note describes, so a value can occasionally be off by several times what they show, above all where many bands cross near an edge, as in a supercell."}, "notes": ["Each mass is that of one parabolic band with as many electrons and the same conductivity or Seebeck coefficient. Those are of the electrons alone, and count the undoped crystal's own among them.", "The values without an axis are for grains of all orientations side by side.", "While one sign of carrier conducts, the coefficient depends on how the relaxation time changes with energy, and not on its length. The second set of values has scattering in proportion to the density of states, which in doped crystals missed measurements by more, nearly always falling short, and sometimes had the wrong sign.", "The highest power factor is sought among the dopings of 10¹⁷ to 10²¹ per cm³ that give the coefficient the carriers' own sign, and leave the Fermi level within 0.5 eV of the gap.", "Doping only moves the Fermi level in the static crystal's bands, which is crude at 10²¹ per cm³. Phonon drag and polarons are left out, and whether the crystal can be so doped or so heated isn't calculated.", "The remaining notes are on the crystal's structure and ground state.", "Without spin–orbit coupling, the gap in r²SCAN+rVV10 of a compound of Pb, Bi or Po can be far wider than the real one, as it is in PbTe and Bi₂Te₃.", "With spin–orbit coupling a gap in r²SCAN+rVV10 is usually too narrow, so it needn't be nearer the real one than the gap without."], "caution": "Some of these results are doubtful; see the notes after them.", "structure": {"cell": {"a": 5.073, "c": 17.073}, "sites": [["Sr", "2a", 0, 0, 0], ["Sr", "2a", 0, 0, 0.3198], ["Sr", "4b", 0, 0.5, 0.1603], ["Bi", "2a", 0, 0, 0.8003], ["N", "2a", 0, 0, 0.1457], ["Te", "2a", 0, 0, 0.5173]], "relaxed_in": "r²SCAN+rVV10", "starting_structure": "a calculated one, made by putting other elements into a structure from the Materials Project or the Crystallography Open Database and relaxing it with the learned potential PET-OMat"}, "values": {"net_doping_per_cm3": [1e+18, 1e+19, 1e+20, 1e+21], "seebeck_coefficient_microvolt_per_K": {"300 K": [-366, -180, -56, null], "600 K": [-460, -267, -106, null], "900 K": [-396, -322, -149, null]}, "seebeck_coefficient_with_scattering_by_density_of_states_microvolt_per_K": {"300 K": [-316, -135, -25, null], "600 K": [-403, -211, -56, null], "900 K": [-395, -259, -88, null]}, "seebeck_coefficient_by_axis_microvolt_per_K": {"a": {"300 K": [-365, -179, -56, null], "600 K": [-460, -267, -108, null], "900 K": [-405, -324, -152, null]}, "c": {"300 K": [-370, -184, -56, null], "600 K": [-460, -267, -96, null], "900 K": [-329, -308, -124, null]}}, "conductivity_over_relaxation_time_1e18_per_ohm_m_s": {"300 K": [0.084, 0.82, 6.9, null], "600 K": [0.076, 0.75, 6.6, null], "900 K": [0.092, 0.69, 6.2, null]}, "conductivity_over_relaxation_time_by_axis_1e18_per_ohm_m_s": {"a": {"300 K": [0.11, 1.1, 9.1, null], "600 K": [0.1, 0.99, 8.7, null], "900 K": [0.12, 0.91, 8.2, null]}, "c": {"300 K": [0.029, 0.29, 2.6, null], "600 K": [0.027, 0.27, 2.4, null], "900 K": [0.034, 0.24, 2.1, null]}}, "undoped_seebeck_coefficient_microvolt_per_K": {"600 K": -183, "900 K": -145}, "undoped_seebeck_coefficient_with_scattering_by_density_of_states_microvolt_per_K": {"600 K": -381, "900 K": -304}, "undoped_seebeck_coefficient_by_axis_microvolt_per_K": {"a": {"600 K": -215, "900 K": -169}, "c": {"600 K": 9, "900 K": 1}}, "undoped_conductivity_over_relaxation_time_1e18_per_ohm_m_s": {"600 K": 0.0028, "900 K": 0.054}, "undoped_conductivity_over_relaxation_time_by_axis_1e18_per_ohm_m_s": {"a": {"600 K": 0.0036, "900 K": 0.07}, "c": {"600 K": 0.0012, "900 K": 0.023}}, "undoped_carriers_of_each_sign_per_cm3": {"600 K": 2.3e+16, "900 K": 5.1e+17}, "fermi_level_above_the_conduction_band_bottom_eV": {"300 K": [-0.04, 0.03, 0.19, null], "600 K": [-0.15, -0.02, 0.17, null], "900 K": [-0.26, -0.09, 0.14, null]}, "conductivity_mass_in_electron_masses": {"300 K": [0.33, 0.34, 0.41, null], "600 K": [0.37, 0.38, 0.43, null], "900 K": [0.41, 0.41, 0.46, null]}, "seebeck_mass_in_electron_masses": {"300 K": [0.37, 0.37, 0.41, null], "600 K": [0.39, 0.39, 0.42, null], "900 K": [0.41, 0.41, 0.43, null]}, "highest_power_factor_over_relaxation_time_1e10_W_per_m_K2_s": {"300 K": 2.8, "600 K": 7.6, "900 K": 14}, "doping_at_that_power_factor_per_cm3": {"300 K": 2e+19, "600 K": 6e+19, "900 K": 1e+20}, "seebeck_coefficient_at_that_power_factor_microvolt_per_K": {"300 K": -135, "600 K": -135, "900 K": -133}, "gap_of_these_bands_eV": 0.72}, "ground_state": {"method": "r²SCAN+rVV10", "program": "dft", "energy_above_hull_meV_per_atom": 31, "magnetic_order": "none"}, "notes_on_the_results": {"notes": ["The undoped crystal's own electrons and holes change the coefficient by 10 μV/K or more up to 10¹⁸ per cm³ at 900 K, and the second set's often at heavier doping and lower temperature too. Those values hang on the gap, and on giving electrons and holes the same relaxation time. r²SCAN usually makes a gap too narrow. HSE06 gives these bands a gap of 0.94 eV.", "The bands have a gap of 0.72 eV, against a gap of 0.95 eV without spin–orbit coupling.", "Within 0.3 eV of their bottom, the conduction bands have minima at the zone-boundary point k = (0, 0, 1) (one valley). Here k is in the reciprocal axes of the conventional cell. Valleys with a barrier of under 15 meV between them count as one. Where two bands cross, the interpolation can make the crossing look like a valley.", "The sums count the calculated bands' states within 1.2 eV of the band edges, with BoltzTraP2's limit on the Fermi function's argument (fd._FD_XMAX) set to 60. For the second set, our script finds the mean squared velocity at each energy in bins of 0.005 meV, on up to eight randomly shifted k-meshes.", "BoltzTraP2 interpolated the bands from 166 k-points that symmetry leaves distinct, and misses further points near the edges by about 1 meV. The crystal's lattice planes lie up to 8.5 Å apart, so each k-point near a band edge was put on a line of 12 across the zone, at right angles to those planes. As a check, the sums were repeated with lines of half as many, and with a Fourier series that is smoother from one line to the next, each time with other random shifts. That changes the given tables of Seebeck coefficients and conductivities by 1% or less, with a coefficient's size taken as at least 86 μV/K and at most 500.", "The undoped values hang on the gap, and the coefficient above all on the assumption that electrons and holes have the same relaxation time. At 600 K they hold only for a perfect crystal, since a real one's defects can outnumber so few carriers. At 300 K so few carriers cross the gap that they aren't given.", "A null Seebeck coefficient at one doping is where the Fermi level would lie over 0.5 eV beyond the gap, which wasn't calculated."]}, "run_times": {"this_property": ["r²SCAN single point, 2 runs (7 atoms): 10 s (75 k-points) and 14 s (243 k-points) on 4 vCPUs (AMD EPYC).", "r²SCAN single point with band energies, 2 runs (7 atoms, 75 k-points): 10 s (bands at 13 k-points) and 24 s (bands at 50 k-points) on 4 vCPUs (AMD EPYC).", "r²SCAN+SOC single point with band energies, 3 runs (7 atoms, 75 k-points): from 10 s (bands at 29 k-points) to 16 s (bands at 30 k-points) on 16 vCPUs, summing to 39 s.", "r²SCAN+SOC single point with band energies (7 atoms, 75 k-points, bands at 90 k-points): 4.9 min on 4 vCPUs (Intel Xeon).", "BoltzTraP2, band interpolation and Boltzmann transport, 3 runs (7 atoms, 16 bands): from 14 s (111 irreducible k-points) to 18 s (166 irreducible k-points) on 4 vCPUs (AMD EPYC), summing to 48 s.", "BoltzTraP2, band interpolation and search for valleys (7 atoms, 16 bands, 82 irreducible k-points): 3 s on 4 vCPUs (Intel Xeon).", "Together these used 37 vCPU-minutes."]}}